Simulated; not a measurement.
{"material": "amorphous Ge₄₆As₁₈Se₃₆", "family": "selector and phase-change alloys", "design": {"base": "Ge", "second": "Se", "second_percent": 36, "third": "As", "third_percent": 18, "fourth": null, "fourth_percent": 0}, "nominal_atomic_percent": {"As": 18.0, "Ge": 46.0, "Se": 36.0}, "method": "One cell of this glass, which learned potentials quenched from the melt and DFT then relaxed. One cell's values scatter about the glass's. The melts were cooled under a load, which was chosen to bring six trial glasses near their measured densities. So fast a quench leaves more disorder than a real glass has, and the composition may really crystallise or unmix. VASP then calculated the cells in r²SCAN+rVV10 at one k-point, without spin. A cell counts as relaxed if no force is over 0.15 eV/Å. A learned potential proposes how the ions follow a strain or a field, and directions in which it slides are pinned. That can leave one cell's modulus a fifth too high. The moduli are Voigt's averages, an upper bound. Neighbours are counted within 0.4 Å of the sum of their covalent radii but not across four-membered rings, and their means are over the atoms. The mean bond length averages each kind of bond's median. The formation energy is from the elements' crystals and molecules, whose runs had their own cutoff and k-meshes, with no correction. The electrons' responses are plain r²SCAN's. The spectrum is of independent electrons on a finer mesh, with the empty bands raised by HSE06's shift. Tauc's line is fitted where α is 100,000 to 400,000 per cm. The index is at 1550 nm, from that spectrum alone. The index leaves out the defects' absorption, below the Tauc gap or under 0.25 eV in r²SCAN. A nearly gapless cell's index can be a fifth from the others'.", "check_against_measurements": {"summary": "Against measurements on chalcogenide films and glasses, this method's mean error, and its root-mean-square error in a change, were: density 3% low and 4% (32 cases, and 1 with no value); Young's modulus 14% low and 20% (32 cases); index 7% high and 11% (18 cases); dielectric constant κ 4% high and 24% (8 cases, and 2 with no value); Tauc gap 22% low and 29% (27 cases). Over amorphous materials of all sorts, they were 1% high and 2% for 50 bond lengths, and 1% high and 13% for 53 coordination numbers. Between like materials the Tauc gap did no better than predicting no change. There were too few cases to judge dielectric constant κ. No formation energy or thermal conductivity was compared.", "properties": {"density": {"bar": "met", "least_change_taken_as_resolved": "10%"}, "Young's modulus": {"bar": "missed, with an error in a change of 20%, against a bar of 13% and 44% for predicting no change", "least_change_taken_as_resolved": "22%"}, "refractive index": {"bar": "missed, with an error in a change of 11%, against a bar of 3.5% and 22% for predicting no change", "least_change_taken_as_resolved": "13%"}, "mean bond length": {"bar": "missed, with an error in a change of 2.7% among films, against a bar of 2% and 22% for predicting no change", "least_change_taken_as_resolved": "4%"}, "mean coordination number": {"bar": "missed, with an error in a change of 13% (15% among films), against a bar of 10% and 69% for predicting no change", "least_change_taken_as_resolved": "17%"}}, "failed": {"Tauc gap, between like materials": "an error in a change of 29%, against a bar of 9% and 24% for predicting no change"}}, "atoms_in_the_cell": {"As": 18, "Ge": 46, "Se": 36}, "density_g_per_cm3": 4.753, "youngs_modulus_gpa": 31.698, "mean_coordination": 3.04, "mean_bond_length_angstrom": 2.46, "formation_energy_ev_per_atom": -0.048, "bulk_modulus_gpa": 22.489, "shear_modulus_gpa": 12.528, "failures": [], "structure_from_the_learned_potential": {"cubic_cell_side_angstrom": 13.804, "positions_angstrom": {"As": [[11.93, 13.778, 8.68], [2.305, 3.855, 7.728], [12.245, 3.745, 10.294], [12.149, 3.68, 6.1], [5.056, 1.132, 3.543], [6.04, 8.808, 9.989], [11.586, 13.482, 6.24], [6.592, 10.925, 8.942], [5.692, 5.907, 7.128], [4.437, 12.475, 5.95], [5.958, 4.84, 9.428], [2.278, 13.623, 6.164], [5.461, 9.776, 4.117], [3.292, 10.529, 5.007], [4.591, 7.567, 3.575], [10.214, 4.838, 7.107], [6.88, 9.353, 6.14], [9.121, 3.716, 3.733]], "Ge": [[6.296, 0.69, 10.207], [4.886, 0.0, 1.327], [8.082, 0.918, 1.269], [12.781, 12.288, 13.451], [3.189, 4.718, 3.864], [4.065, 9.429, 11.558], [1.527, 9.87, 12.961], [6.66, 2.626, 8.585], [10.0, 11.566, 6.404], [3.305, 8.195, 1.428], [13.568, 3.417, 8.2], [10.966, 5.601, 9.354], [7.161, 4.509, 2.409], [12.351, 9.668, 3.972], [7.154, 12.176, 10.948], [10.013, 6.947, 5.681], [11.759, 7.038, 3.904], [9.201, 6.644, 0.628], [13.259, 11.106, 10.201], [3.33, 5.619, 6.208], [9.675, 12.645, 10.233], [11.223, 5.88, 1.76], [11.422, 13.785, 3.092], [7.58, 7.093, 5.585], [6.454, 9.786, 0.335], [1.068, 4.947, 11.711], [9.416, 0.882, 6.117], [10.87, 1.971, 13.353], [0.495, 2.104, 1.12], [3.536, 4.474, 9.786], [10.704, 2.031, 9.361], [4.391, 11.904, 8.362], [3.188, 9.13, 7.017], [6.839, 6.764, 3.274], [9.737, 7.888, 12.381], [2.701, 1.005, 4.084], [8.999, 2.736, 7.713], [5.337, 8.253, 7.733], [10.628, 3.506, 1.731], [3.392, 1.581, 7.448], [1.51, 0.026, 2.209], [11.297, 8.464, 7.219], [1.717, 4.301, 0.41], [12.212, 8.291, 12.811], [4.05, 1.262, 13.033], [4.941, 3.394, 2.657]], "Se": [[13.079, 9.725, 6.337], [9.077, 6.521, 10.483], [2.775, 6.484, 10.688], [6.182, 2.052, 12.136], [1.553, 3.048, 4.381], [9.956, 10.12, 8.321], [0.153, 8.68, 11.192], [8.462, 1.438, 3.918], [12.575, 7.167, 8.753], [8.344, 9.788, 12.45], [13.249, 1.545, 12.843], [7.976, 12.873, 6.637], [5.538, 2.137, 6.525], [1.069, 12.099, 11.915], [4.996, 7.799, 13.396], [9.942, 10.38, 4.349], [1.699, 7.338, 6.607], [9.497, 1.169, 11.229], [12.502, 2.309, 2.851], [5.212, 11.569, 12.375], [8.194, 8.297, 2.026], [6.972, 12.615, 1.563], [12.893, 9.842, 0.653], [13.491, 12.428, 2.747], [7.786, 4.787, 0.128], [13.273, 5.537, 5.068], [4.092, 3.577, 0.405], [1.9, 5.981, 2.204], [2.466, 10.559, 8.807], [10.302, 13.65, 0.739], [3.876, 0.252, 9.514], [0.282, 1.111, 8.531], [3.08, 12.185, 1.496], [11.204, 11.295, 11.644], [2.419, 2.885, 11.137], [12.729, 6.107, 13.71]]}}, "structure_relaxed_by_dft": {"cubic_cell_side_angstrom": 13.806, "positions_angstrom": {"As": [[11.785, 0.06, 8.647], [2.363, 3.845, 7.693], [12.105, 3.812, 10.335], [12.095, 3.699, 6.122], [5.067, 1.012, 3.558], [5.979, 8.731, 10.032], [11.553, 13.52, 6.204], [6.599, 10.858, 9.073], [5.792, 5.908, 7.113], [4.467, 12.473, 5.994], [5.995, 4.916, 9.449], [2.301, 13.628, 6.232], [5.492, 9.813, 4.107], [3.323, 10.558, 5.018], [4.619, 7.586, 3.561], [10.202, 4.921, 7.059], [6.89, 9.441, 6.136], [9.207, 3.739, 3.677]], "Ge": [[6.755, 0.646, 10.282], [4.849, 13.645, 1.371], [7.887, 0.992, 0.987], [12.765, 12.459, 13.379], [3.329, 4.671, 3.863], [3.941, 9.342, 11.537], [1.49, 10.017, 12.968], [6.683, 2.669, 8.66], [9.961, 11.608, 6.397], [3.28, 8.175, 1.437], [13.52, 3.487, 8.287], [10.939, 5.685, 9.307], [7.217, 4.45, 2.377], [12.244, 9.683, 3.918], [7.165, 11.966, 11.177], [10.071, 7.037, 5.672], [11.776, 7.048, 3.889], [9.235, 6.597, 0.577], [13.272, 11.047, 10.138], [3.439, 5.531, 6.195], [9.71, 12.517, 10.049], [11.282, 5.877, 1.751], [11.263, 13.708, 2.992], [7.615, 7.163, 5.605], [6.313, 9.719, 0.418], [1.0, 4.758, 11.724], [9.375, 0.968, 6.104], [10.73, 2.383, 13.322], [0.514, 2.02, 1.214], [3.536, 4.511, 9.729], [10.575, 2.114, 9.358], [4.432, 11.915, 8.435], [3.201, 9.116, 6.997], [6.848, 6.714, 3.291], [9.717, 7.922, 12.349], [2.693, 0.939, 4.103], [8.958, 2.857, 7.675], [5.358, 8.262, 7.72], [10.852, 3.465, 1.816], [3.465, 1.559, 7.515], [1.456, 13.679, 2.286], [11.443, 8.535, 7.157], [1.764, 4.179, 0.454], [12.166, 8.402, 12.82], [4.123, 1.107, 13.09], [5.016, 3.28, 2.647]], "Se": [[13.168, 9.849, 6.214], [9.055, 6.785, 10.304], [2.554, 6.447, 10.62], [6.428, 1.773, 12.425], [1.637, 3.042, 4.375], [10.067, 10.148, 8.321], [0.126, 8.718, 11.211], [8.534, 1.456, 3.905], [12.66, 7.158, 8.675], [8.357, 9.865, 12.702], [13.133, 1.795, 12.949], [7.948, 12.912, 6.625], [5.621, 2.102, 6.582], [1.033, 12.217, 11.797], [4.908, 7.703, 13.361], [9.81, 10.274, 4.434], [1.796, 7.292, 6.437], [9.31, 0.986, 11.052], [12.551, 2.124, 2.994], [5.022, 11.493, 12.381], [8.203, 8.239, 2.012], [7.009, 12.588, 1.422], [12.791, 10.018, 0.633], [13.411, 12.345, 2.933], [7.707, 4.841, 0.076], [13.271, 5.545, 5.124], [4.142, 3.455, 0.385], [1.988, 5.928, 2.197], [2.491, 10.533, 8.826], [10.217, 0.119, 0.567], [3.933, 0.24, 9.538], [0.116, 1.128, 8.696], [3.026, 12.039, 1.519], [11.22, 11.368, 11.629], [2.481, 2.836, 11.056], [12.858, 6.279, 13.773]]}}, "run_times": ["melt and quench on a learned NEP in LAMMPS, and an anneal on PET-MAD-S 1.6, 6 runs (100 atoms): 940 to 1,323 s each on 4 vCPUs (AMD EPYC, Intel Xeon).", "r²SCAN+rVV10 relaxation in VASP, 6 runs (100 atoms): 602 to 1,118 s each on 16 vCPUs (AMD EPYC, Intel Xeon).", "r²SCAN response to a field in VASP, 4 runs (100 atoms): 2,609 to 4,479 s each on 16 vCPUs (AMD EPYC, Intel Xeon).", "r²SCAN+rVV10 force constants in VASP, 4 runs (100 atoms): 552 to 707 s each on 16 vCPUs (AMD EPYC).", "r²SCAN+rVV10 elastic constants in VASP, 6 runs (100 atoms): 608 to 1,210 s each on 16 vCPUs (AMD EPYC, Intel Xeon).", "HSE06 levels in VASP, 4 runs (100 atoms): 145 to 310 s each on 16 vCPUs (AMD EPYC, Intel Xeon).", "r²SCAN optical spectrum in VASP, 4 runs (100 atoms): 415 to 1,868 s each on 16 vCPUs (AMD EPYC)."]}